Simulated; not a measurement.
{"title": "Infrared bands before and after a step. SiH₄(g) → SiH₃* + H*, at the two atoms of one dimer (bare Ge and bare Ge) on otherwise Cl-covered Ge(001)-2×1", "sort": "dissociative adsorption", "process": "epitaxy on Ge from the vapour, or its doping, pretreatment or contamination", "equation": "SiH₄(g) → SiH₃* + H*", "surface": "Cl-covered Ge(001)-2×1: rows of dimers, eight to a cell. Each dangling bond bears Cl, except at the reacting site. The site is the two atoms of one dimer (Ge and Ge), which are bare. What it costs to uncover a site isn't counted. In the equation, * marks a group on the surface.", "molecules": ["silane"], "series": [{"series": "dissociative adsorption, as the cover of the other sites changes (reaction: SiH₄(g) → SiH₃* + H*; crystal: Ge; face: (001)-2×1; at the two atoms of one dimer (bare Ge and bare Ge))", "what_changes": "the cover of the other sites", "here": "Cl"}, {"series": "dissociative adsorption, as the crystal changes (reaction: SiH₄(g) → SiH₃* + H*; face: (001)-2×1; cover of the other sites: Cl; site: the two atoms of one dimer)", "what_changes": "the crystal", "here": "Ge, at the two atoms of one dimer (bare Ge and bare Ge)"}, {"series": "dissociative adsorption, as the reaction changes (crystal: Ge; face: (001)-2×1; cover of the other sites: Cl; at the two atoms of one dimer (bare Ge and bare Ge))", "what_changes": "the reaction", "here": "SiH₄(g) → SiH₃* + H*"}], "method": {"structures": "The slab has 7 atomic layers, and was built at the bulk's r²SCAN+rVV10 lattice constants. Its lowest two layers are held, as is the underside's ending of H. The top's reconstruction and cover were chosen, and weren't tested against others. A learned potential (or in a few steps a rule) proposed the step's product, and r²SCAN+rVV10 in our DFT code relaxed it and the surface before the step. Lower forms may exist. The periodic cell is 16.00 by 16.00 Å at 90°, with about 10 Å of vacuum along z. For this record each method relaxed all but the 64 held atoms again, in that same cell, by our quasi-Newton optimiser on VASP's forces, to 0.015 eV/Å unless a doubt says otherwise.", "dft": "Plane-wave PAW DFT in VASP 6.6.1, with a cutoff of 520 eV, the single k-point (0.25, 0.25), Gaussian smearing of 0.02 eV, a dipole correction, and no spin unless a note says so. The slab's Ge has no semicore shells, but for some or all of the atoms that move. A value is r²SCAN+rVV10's unless it names another method.", "vibrations": "Each method's force constants are from central differences of its forces, at ±0.03 Å, or ±0.015 Å for an H on C, N, O, F or another H. Only the atoms whose positions are listed move: the added and the reacting groups, some other groups whose bond to H the step stretches, shortens or turns, and some of the atoms that hold them. The others are held in place, and atoms that a translation of the slab relates share their constants.", "bands": "A band gathers nearby modes with one assignment, and gives their summed intensity and their mean wavenumber, weighted by the intensities of r²SCAN+rVV10's modes. Another method's modes, and those with every moving H replaced by D, are matched by overlap, and left out where that is poor. Modes under 300 cm⁻¹ aren't given, nor the slab's own, nor most that are dark because like groups move out of phase. A band's coupling is the kinetic energy that the held neighbours would have as free masses, as a share of its own. It's stated from 4%, where the band is less sure, and the band is left out from 8%, or from 30% for a ligand's own motion. Some that are given still lie among the slab's own phonons, and would mix with them.", "assignments": "Our code makes the assignments, by each bond's share of the potential energy and the bends' kinetic energies. Shares are rough for bends, and for bonds in a ring or a bridge, so a name with a share under half is unsure too. “On” lists a group's bonded neighbours, and a dash says nothing of a bond's order. Symmetric and antisymmetric compare a bridge's bonds to like atoms, and otherwise the like bonds of the atom that is named first. A force constant is the Cartesian one between the bond's two atoms, along the bond, and not a valence one.", "intensities": "An intensity is the usual double-harmonic one, per mole of cells, for only the named directions of the field. The normal one is from the slope of the whole cell's dipole, so it includes the slab's screening, and is that for a field in the vacuum. That slope is found from the forces in fields of ±0.1 V/Å. The in-plane one sums both directions, from PBEsol's Born charges by perturbation theory, with no dipole correction. These are rough on so few k-points, and what their sum misses zero by is taken off the slab's own heavy atoms. ", "anharmonicity": "“With anharmonicity” is an estimate for stretches of H, which takes each bond as a Morse oscillator whose exponent is from DFT's forces at ±0.06 Å, with one exponent for all of a carbon's H. It's rough for hydrogen-bonded groups."}, "known_errors": ["Against 31 measured bands of groups on semiconductors, r²SCAN+rVV10's wavenumbers (with anharmonicity for stretches of H, and otherwise harmonic) are a median 0.6% off, or 12 cm⁻¹, with 12 too high. 30 are within 6%, and the worst is 7% off. Of 23 differences of 20 cm⁻¹ or more between like bands, 23 have the right sign, and their median error is 30%. That passed our marks, which were a median of 2.5%, nine in ten within 6%, four signs in five, and differences to 50%.", "Intensities weren't checked on surfaces. In 21 measured bands of 8 small gases, r²SCAN+rVV10's are a median 18% off, and lie between 0.7 and 1.6 times the measured ones, which are themselves unsure by 10 to 20%.", "On 10 structures, letting one more shell of atoms move moved the bands above 1200 cm⁻¹ by a median of under 0.1% (at most 0.9%), and moved or split the lower ones by a median 0.7% (at most 7.4%). The former's intensities of over 10 km/mol changed by a median of under 1% (at most 87%).", "On 10 structures, a cutoff of 800 eV with finer grids (or on a metal a finer k-mesh and semicore shells) moved the bands above 1200 cm⁻¹ by a median 0.4% (at most 0.9%), and moved or split the lower ones by a median 0.2% (at most 2.1%). The former's intensities of over 10 km/mol changed by a median 3% (at most 25%).", "Wavenumbers are unscaled, and are for this one structure at rest, with its periodic images moving in phase. Overtones, Fermi resonances, line widths, temperature, other conformers and sites, and coupling to groups that are held are all left out."], "after_the_step": {"moving_atoms": "Ge₂SiH₄", "modes_given": "12 of 21", "bands": [{"assignment": "antisymmetric Si–H stretch of SiH₃ on Ge", "at": "Si159", "modes": 2, "harmonic_per_cm": {"r²SCAN+rVV10": 2256, "rev-vdW-DF2": 2192, "PBEsol": 2186}, "range_per_cm": [2252, 2263], "with_anharmonicity_per_cm": 2180, "harmonic_with_D_per_cm": 1631, "normal_intensity_km_per_mol": {"r²SCAN+rVV10": 1.2, "rev-vdW-DF2": 1.1, "PBEsol": 0.9}, "bond_Å": {"r²SCAN+rVV10": 1.478, "rev-vdW-DF2": 1.489, "PBEsol": 1.493}, "force_constant_eV_per_Å2": 17.4}, {"assignment": "symmetric Si–H stretch of SiH₃ on Ge", "at": "Si159", "modes": 1, "harmonic_per_cm": {"r²SCAN+rVV10": 2224, "rev-vdW-DF2": 2155, "PBEsol": 2154}, "with_anharmonicity_per_cm": 2147, "harmonic_with_D_per_cm": 1581, "normal_intensity_km_per_mol": {"r²SCAN+rVV10": 11, "rev-vdW-DF2": 9.0, "PBEsol": 7.7}, "bond_Å": {"r²SCAN+rVV10": 1.48, "rev-vdW-DF2": 1.491, "PBEsol": 1.495}, "force_constant_eV_per_Å2": 17.2}, {"assignment": "Ge–H stretch of GeH on three Ge", "at": "Ge11", "modes": 1, "harmonic_per_cm": {"r²SCAN+rVV10": 2097, "rev-vdW-DF2": 2004, "PBEsol": 2036}, "with_anharmonicity_per_cm": 2016, "harmonic_with_D_per_cm": 1493, "normal_intensity_km_per_mol": {"r²SCAN+rVV10": 5.0, "rev-vdW-DF2": 3.7, "PBEsol": 3.2}, "bond_Å": {"r²SCAN+rVV10": 1.535, "rev-vdW-DF2": 1.55, "PBEsol": 1.542}, "force_constant_eV_per_Å2": 15.7}, {"assignment": "antisymmetric deformation of SiH₃ on Ge", "at": "Si159", "modes": 2, "harmonic_per_cm": {"r²SCAN+rVV10": 930, "rev-vdW-DF2": 896, "PBEsol": 875}, "range_per_cm": [928, 934], "harmonic_with_D_per_cm": 667, "normal_intensity_km_per_mol": {"r²SCAN+rVV10": 2.4, "rev-vdW-DF2": 2.7, "PBEsol": 1.8}, "in_plane_intensity_km_per_mol": {"PBEsol": 120}}, {"assignment": "umbrella of SiH₃ on Ge", "at": "Si159", "modes": 1, "harmonic_per_cm": {"r²SCAN+rVV10": 838, "rev-vdW-DF2": 801, "PBEsol": 780}, "harmonic_with_D_per_cm": 619, "normal_intensity_km_per_mol": {"r²SCAN+rVV10": 82, "rev-vdW-DF2": 74, "PBEsol": 68}, "in_plane_intensity_km_per_mol": {"PBEsol": 160}}, {"assignment": "bend of GeH on three Ge", "at": "Ge11", "modes": 2, "harmonic_per_cm": {"r²SCAN+rVV10": 547, "rev-vdW-DF2": 510, "PBEsol": 518}, "range_per_cm": [545, 553], "harmonic_with_D_per_cm": 390, "normal_intensity_km_per_mol": {"r²SCAN+rVV10": 0.4, "rev-vdW-DF2": 0.4, "PBEsol": 0.3}, "in_plane_intensity_km_per_mol": {"PBEsol": 860}}, {"assignment": "rock of SiH₃ on Ge", "at": "Si159", "modes": 2, "harmonic_per_cm": {"r²SCAN+rVV10": 515, "rev-vdW-DF2": 487, "PBEsol": 477}, "range_per_cm": [510, 516], "harmonic_with_D_per_cm": 380, "normal_intensity_km_per_mol": {"r²SCAN+rVV10": 0.9, "rev-vdW-DF2": 0.8, "PBEsol": 0.6}, "in_plane_intensity_km_per_mol": {"PBEsol": 32}}, {"assignment": "Ge–Si stretch of SiH₃ on Ge", "at": "Si159", "modes": 1, "harmonic_per_cm": {"r²SCAN+rVV10": 341, "rev-vdW-DF2": 327, "PBEsol": 333}, "harmonic_with_D_per_cm": 330, "normal_intensity_km_per_mol": {"r²SCAN+rVV10": 0.1, "rev-vdW-DF2": 0.2, "PBEsol": 0.1}, "in_plane_intensity_km_per_mol": {"PBEsol": 0.6}, "bond_Å": {"r²SCAN+rVV10": 2.397, "rev-vdW-DF2": 2.415, "PBEsol": 2.4}, "force_constant_eV_per_Å2": 8.0}], "agreement": "rev-vdW-DF2's wavenumbers lie a mean 4.3% below r²SCAN+rVV10's, and it agrees on the order of 6 of 6 pairs of bands 20 to 200 cm⁻¹ apart. PBEsol's wavenumbers lie a mean 4.6% below r²SCAN+rVV10's, and it agrees on the order of 6 of 6 pairs of bands 20 to 200 cm⁻¹ apart.", "positions_Å": "Ge11 8.76 8.01 14.17; Ge12 11.27 8.02 14.24; Si159 12.13 8.19 16.47; H160 8.17 8.01 15.58; H161 11.02 8.71 17.31; H162 12.56 6.85 16.92; H163 13.26 9.14 16.44"}, "difference_spectrum": {"about": "r²SCAN+rVV10's harmonic spectrum of the moving groups alone, after the step less before, for a field along the normal, with Gaussian lines 20 cm⁻¹ wide at half height. These are its largest peaks above 1000 cm⁻¹ that come from the bands given, each as the km/mol of one line of the same height. A band that only shifts makes a loss beside a gain, though one of the two can be too low or too weak to be listed. Gases aren't included. Nor are any groups that were held, whose intensities can change by as much or more, as an adsorbate screens or turns them.", "peaks": [{"per_cm": 2263, "gain": 1.2, "mostly": "antisymmetric Si–H stretch of SiH₃ on Ge"}, {"per_cm": 2224, "gain": 11, "mostly": "symmetric Si–H stretch of SiH₃ on Ge"}, {"per_cm": 2097, "gain": 5.0, "mostly": "Ge–H stretch of GeH on three Ge"}]}, "notes": ["No bands were calculated before the step, where the reacting site has only bare atoms."], "run_times": ["r²SCAN+rVV10 relaxation in VASP, after a rough warm-up in PBEsol (163 atoms): 2,305 s on 32 vCPUs (AMD EPYC).", "r²SCAN+rVV10 force constants and dipole derivatives by finite differences in VASP, after a rough warm-up in PBEsol, 2 runs (163 atoms): 13,960 to 14,675 s each on 32 vCPUs (AMD EPYC).", "r²SCAN+rVV10 forces in two fields along the normal in VASP, after a rough warm-up in PBEsol (163 atoms): 1,511 s on 32 vCPUs (AMD EPYC).", "rev-vdW-DF2 relaxation in VASP, after a rough warm-up in PBEsol (163 atoms): 2,754 s on 16 vCPUs (AMD EPYC).", "rev-vdW-DF2 force constants and dipole derivatives by finite differences in VASP, after a rough warm-up in PBEsol (163 atoms): 17,650 s on 16 vCPUs (AMD EPYC).", "rev-vdW-DF2 forces in two fields along the normal in VASP, after a rough warm-up in PBEsol (163 atoms): 1,721 s on 16 vCPUs (AMD EPYC).", "PBEsol relaxation in VASP, after a rough warm-up in PBEsol (163 atoms): 2,000 s on 16 vCPUs (AMD EPYC).", "PBEsol force constants and dipole derivatives by finite differences in VASP, after a rough warm-up in PBEsol (163 atoms): 13,637 s on 16 vCPUs (AMD EPYC).", "PBEsol Born charges by perturbation theory in VASP, after a rough warm-up in PBEsol (163 atoms): 6,844 s on 16 vCPUs (AMD EPYC).", "PBEsol forces in two fields along the normal in VASP, after a rough warm-up in PBEsol (163 atoms): 1,456 s on 16 vCPUs (AMD EPYC)."]}